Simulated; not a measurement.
{"formula": "Sr2Pd3PtSn4", "space_group": "P-4m2", "property": "Bader charges", "method": {"name": "r²SCAN, with Bader's analysis of the density", "program": "our DFT code", "known_error": "In our tests on over 100 crystals, our DFT code's and VASP's mean charges of an element differed by 0.01 e in the median, and by about 0.3 e at most, in perchlorates, where our DFT code's match a calculation with all the electrons."}, "notes": ["Sites are numbered by element in the order of the structure's list, and are given only where an element's atoms differ by 0.05 e or more.", "A Bader charge is not an oxidation state: in a salt it's usually smaller, and in an alloy it also counts how the atoms share the space.", "Our own script averages the atoms' charges, and gives any maximum of the density on a bond between two like atoms of a non-metal or metalloid to those atoms.", "Electrons between the atoms, as in an electride, count as an atom's unless the density has a maximum there.", "The values leave out spin–orbit coupling."], "structure": {"cell": {"a": 4.619, "c": 10.887}, "sites": [["Sr", "2g", 0, 0.5, 0.2445], ["Pd", "1a", 0, 0, 0], ["Pd", "2g", 0, 0.5, 0.6318], ["Pt", "1b", 0.5, 0.5, 0], ["Sn", "1c", 0.5, 0.5, 0.5], ["Sn", "1d", 0, 0, 0.5], ["Sn", "2g", 0, 0.5, 0.8773]], "relaxed_in": "r²SCAN", "starting_structure": "a calculated one from the Alexandria database"}, "values": {"mean_charges_e": {"Sr": 1.43, "Pd": -0.89, "Pt": -1.16, "Sn": 0.24}, "charges_of_unlike_sites_e": {"Pd1": -0.68, "Pd2": -0.99, "Sn1": 0.16, "Sn2": 0.16, "Sn3": 0.31}, "mean_basin_volumes_Å3": {"Sr": 19.5, "Pd": 24.1, "Pt": 26.5, "Sn": 23.6}}, "ground_state": {"method": "r²SCAN", "program": "our DFT code", "energy_above_hull_meV_per_atom": 11, "magnetic_order": "none"}, "run_times": {"this_property": ["Our DFT code, r²SCAN single point with Bader charges (10 atoms, 384 k-points): 40 s on 4 vCPUs (AMD EPYC)."]}}